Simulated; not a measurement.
{"subject": "AlN with C on 1.39% of the Al sites (6.7×10²⁰ cm⁻³)", "series": ["Dopants on 1.39% of the Al sites of AlN (6.7×10²⁰ cm⁻³)", "C on Al in AlN"], "host": {"name": "AlN", "space_group": "P6_3mc", "conventional_vectors_ang": {"a": [3.107, 0.0, 0.0], "b": [-1.554, 2.691, 0.0], "c": [0.0, 0.0, 4.979]}, "about": "Its lattice was relaxed beforehand in our DFT code, with r²SCAN.", "conduction_edge_at": "Γ", "valence_edge_at": "Γ"}, "cell": {"about": "One neutral dopant in a periodic cell with the undoped lattice, so the dopants form an ordered array, all of them substitutional, with no pairs, clusters or compensating defects. It doesn't show whether so much can be dissolved, or how much of it would be active in a real sample. In particular, one neutral dopant can't form a negative DX centre by taking another's electron.", "formula": "Al71N72C", "nearest_dopants_apart_ang": 10.8, "vectors_ang": [[9.321, -5.382, 0.0], [0.0, -10.763, 0.0], [0.0, 0.0, -14.937]]}, "structure": {"method": "r²SCAN in VASP 6.6.1 (our patched build), on a k-mesh of 3×3×3, through Γ, with our own optimiser. PBEsol first relaxed 6 starts with no symmetry in a cell of 72 atoms: the dopant on its site, with its neighbours moved out or in, with a bond broken in either of two ways, and shaken. r²SCAN then relaxed the lowest few there, each with the symmetry that it nearly had, and the best once more with no symmetry and a bond stretched. The lowest, and up to three others that might be lower at this concentration, were then relaxed in this cell. A form with less symmetry is taken only if it's lower by about 0.03 eV. In r²SCAN, a dopant whose valence differs from the replaced atom's began with a moment, and unless one is given lost it, or was lower without it. A hybrid's own relaxation, which wasn't run, might trap a carrier that this leaves free.", "site": "Al site, beside 4 N", "point_group": "m", "keeps_the_site's_symmetry": false, "dopant's_move_ang": 0.6, "bonds_ang": ["N 1.489", "N 1.500", "N 1.500", "N 2.707"], "moment_bohr_magnetons": 1.0, "the_replaced_atom's_bonds_ang": ["N 1.888", "N 1.888", "N 1.888", "N 1.900"], "atoms_near_the_dopant_ang": ["C 0.000 0.000 0.000", "N -0.357 -0.206 1.431", "N 0.919 -0.977 -0.671", "N -0.386 1.284 -0.671", "Al 1.121 2.403 -0.175", "Al 2.642 -0.231 -0.175", "N -2.230 -1.287 -0.836", "Al 1.117 -1.161 2.259", "Al -0.447 1.548 2.259", "Al 0.996 -1.138 -2.654", "Al -0.488 1.432 -2.654", "Al 0.981 -2.915 -0.182", "Al -2.034 2.307 -0.182", "Al -2.007 -1.159 2.112", "N 2.649 1.529 -0.793", "N 1.105 2.436 1.708", "N 2.663 -0.261 1.708", "N -0.532 -0.307 -3.294", "N -2.023 2.396 1.701", "N 1.063 -2.950 1.701", "Al -2.084 -1.203 -2.640", "Al -3.614 -0.310 -0.238", "Al -2.075 -2.975 -0.238", "Al 2.654 1.532 2.296", "N -3.594 -0.263 1.674", "N -2.025 -2.981 1.674", "N -3.617 1.503 -0.793", "N -0.507 -3.884 -0.793", "Al 2.622 1.514 -2.686", "N 1.042 2.384 -3.253", "N 2.586 -0.290 -3.253"], "other_forms": [{"energy_over_it_eV": 0.28, "site": "Al site, beside 4 N", "point_group": "3m", "keeps_the_site's_symmetry": true, "dopant's_move_ang": 0.36, "bonds_ang": ["N 1.517", "N 1.517", "N 1.517", "N 2.645"], "moment_bohr_magnetons": 1.0}], "notes": ["Another site or form lies close, and the other methods might prefer it."]}, "lattice_strain": {"method": "r²SCAN in VASP 6.6.1 (our patched build): the doped cell's stress, less the undoped cell's and corrected for the plane waves' cutoff and the forces left on its atoms, over the host's stiffness. This is the strain that would free the cell, to first order, averaged over the dopant's orientations. It includes the free carriers' own effect. The bands below are at the undoped lattice, and the gap's further change is the undoped host's under this strain, in r²SCAN.", "known_error": "Against measured lattices, for 17 dopants in Si, Ge, diamond, GaAs, GaSb and two oxides, the median error in the strain over the dopants' density was 0.25 Å³, or 9%, with every sign right, which passed our check. In those oxides, Nb's in SrTiO₃ was 1% too large, and Sn's in In₂O₃ 37% too small. It has no layered host.", "mean_linear_strain_percent": -0.136, "by_axis_percent": {"across c": -0.066, "along c": -0.277}, "linear_strain_over_the_dopants'_density_ang3": -2.04, "gap's_further_change_eV": 0.026}, "bands": {"method": "Each method is a self-consistent run in VASP 6.6.1 (our patched build) on the structure above, with a Gaussian smearing of 0.08 eV and no spin–orbit coupling. Our own script unfolds its orbitals by projecting them on the host's Bloch states. A doped cell's band edge is where most of the weight of the host's edge state has gone, so the dopant's own states may lie in the gap beyond it. Where the dopant splits degenerate states, an edge or valley is the mean of those that fold onto one k-point of the cell. Changes are from the same cell with no dopant, and an edge's own shift is against the mean potential at the cores of the host's atoms beyond the dopant's neighbours. A share on an atom is that of the weight within all the atoms' spheres. Carriers count as free where over half of their orbital (or 35%, if that gives a whole number of them) lies on the host's few states nearest the edge, or nearly all on its nearest dozen, and the edge itself holds some. Two filled orbitals that share one such state evenly count as one. The plane waves reach 430 eV, with the PAW files Al_GW, C_GW and N_GW. Levels are from the doped cell's valence edge, and their ranges are over the k-points that were run. The dopant's own are the states with over a quarter of their weight on it, within the energies that were looked at. For these levels, an edge that isn't well defined is taken as the undoped cell's, aligned by the potential at the cores, or, in a cell with no free carriers or partly filled band, as its lowest empty level, if that is higher.", "known_error": "Which of a dopant's carriers are bound, and its own levels, weren't checked against measurements, and one dopant in a cell can't be a mixture of charge states. Mo on 6.25% of In₂O₃'s In sites has no free electrons here in HSE06, though measured Mo-doped films have 2 to 5×10²⁰ cm⁻³. In our tests on F in ZnO and Al in Si, a cutoff of 620 eV with finer grids moved the meta-GGAs' change of gap, Fermi level and mass by at most 1%. For Al in 54 atoms of Si, a finer k-mesh moved HSE06's by 3%, 1% and under 1%. The array's shape matters. For 147 dopants in two shapes of cell, scaled to one concentration, r²SCAN's change of gap differed by a median of 0.012 eV (28% of it), and for one in ten by over 0.04 eV, or more than its own size.", "r²SCAN, a meta-GGA": {"k_mesh": "3×3×3, through Γ", "spin": "It was started with a moment, and the array's moments are all parallel. An edge's level is the two spins' mean.", "outcome": "It gives no free carriers.", "moment_bohr_magnetons": {"cell": 1.0, "in_the_dopant's_sphere": 0.46, "in_its_neighbours'": 0.01}, "undoped_gap_eV": 4.882, "conduction_edge": {"note": "It isn't well defined, since the dopant spreads its weight over levels that lie well apart.", "split_in_the_minority_spin_between": [{"shift_eV": -0.143, "weight_percent": 36}, {"shift_eV": -0.014, "weight_percent": 56}]}, "valence_edge": {"shift_eV": 0.028, "weight_kept_percent": 86, "on_the_dopant_percent": 0.0, "split_in_the_majority_spin_between": [{"shift_eV": -0.274, "weight_percent": 9}, {"shift_eV": 0.037, "weight_percent": 83}], "minority_spin_over_majority_eV": 0.001}, "gap_between_the_cell's_filled_and_empty_bands_at_the_k_points_run_eV": 2.06, "impurity_bands_in_the_gap": [{"spin": "majority", "mean_eV": 0.9, "range_eV": [0.89, 0.92], "filled_percent": 100, "on_the_dopant_percent": 1, "on_its_neighbours_percent": 67, "can_hold_electrons": 1}, {"spin": "minority", "mean_eV": 0.94, "range_eV": [0.93, 0.95], "filled_percent": 100, "on_the_dopant_percent": 0, "on_its_neighbours_percent": 68, "can_hold_electrons": 1}, {"spin": "majority", "mean_eV": 2.63, "range_eV": [2.61, 2.64], "filled_percent": 100, "on_the_dopant_percent": 50, "on_its_neighbours_percent": 24, "can_hold_electrons": 1}], "dopant's_own_levels": [{"shell": "p", "lies": "in the gap", "spin": "majority", "mean_eV": 2.63, "range_eV": [2.61, 2.64], "filled_percent": 100, "on_the_dopant_percent": 50}, {"shell": "p", "lies": "in the conduction band", "spin": "minority", "mean_eV": 4.86, "range_eV": [4.78, 4.9], "filled_percent": 0, "on_the_dopant_percent": 45}], "energies_looked_at_eV": [-1.2, 7.7]}, "TASK, a meta-GGA made for band gaps": {"k_mesh": "3×3×3, through Γ", "spin": "It was started with a moment, and the array's moments are all parallel. An edge's level is the two spins' mean.", "outcome": "It gives no free carriers.", "moment_bohr_magnetons": {"cell": 1.0, "in_the_dopant's_sphere": 0.5, "in_its_neighbours'": -0.02}, "undoped_gap_eV": 5.874, "gap_change_eV": -0.192, "conduction_edge": {"shift_eV": -0.152, "weight_kept_percent": 66, "on_the_dopant_percent": 6.2, "split_in_the_majority_spin_between": [{"shift_eV": -0.231, "weight_percent": 66}, {"shift_eV": 0.337, "weight_percent": 30}], "minority_spin_over_majority_eV": 0.158}, "valence_edge": {"shift_eV": 0.04, "weight_kept_percent": 82, "on_the_dopant_percent": 0.0, "split_in_the_minority_spin_between": [{"shift_eV": -0.218, "weight_percent": 14}, {"shift_eV": 0.058, "weight_percent": 78}], "minority_spin_over_majority_eV": 0.004}, "gap_between_the_cell's_filled_and_empty_bands_at_the_k_points_run_eV": 2.38, "impurity_bands_in_the_gap": [{"spin": "majority", "mean_eV": 0.96, "range_eV": [0.95, 0.98], "filled_percent": 100, "on_the_dopant_percent": 0, "on_its_neighbours_percent": 69, "can_hold_electrons": 1}, {"spin": "minority", "mean_eV": 1.0, "range_eV": [0.99, 1.01], "filled_percent": 100, "on_the_dopant_percent": 0, "on_its_neighbours_percent": 69, "can_hold_electrons": 1}, {"spin": "majority", "mean_eV": 2.99, "range_eV": [2.98, 3.0], "filled_percent": 100, "on_the_dopant_percent": 52, "on_its_neighbours_percent": 25, "can_hold_electrons": 1}, {"spin": "minority", "mean_eV": 5.47, "range_eV": [5.38, 5.5], "filled_percent": 0, "on_the_dopant_percent": 50, "on_its_neighbours_percent": 12, "can_hold_electrons": 1}], "dopant's_own_levels": [{"shell": "p", "lies": "in the gap", "spin": "majority", "mean_eV": 2.99, "range_eV": [2.98, 3.0], "filled_percent": 100, "on_the_dopant_percent": 52}, {"shell": "p", "lies": "in the gap", "spin": "minority", "mean_eV": 5.47, "range_eV": [5.38, 5.5], "filled_percent": 0, "on_the_dopant_percent": 50}], "energies_looked_at_eV": [-1.2, 8.8], "notes": ["The cell's own gap is narrower than that between these edges, since other states lie between them."]}, "LAK, a meta-GGA made for gaps and bonding": {"k_mesh": "3×3×3, through Γ", "spin": "It was started with a moment, and the array's moments are all parallel. An edge's level is the two spins' mean.", "outcome": "It gives no free carriers.", "moment_bohr_magnetons": {"cell": 1.0, "in_the_dopant's_sphere": 0.47, "in_its_neighbours'": 0.0}, "undoped_gap_eV": 5.366, "gap_change_eV": -0.143, "conduction_edge": {"shift_eV": -0.123, "weight_kept_percent": 74, "on_the_dopant_percent": 6.7, "split_in_the_majority_spin_between": [{"shift_eV": -0.194, "weight_percent": 74}, {"shift_eV": 0.396, "weight_percent": 22}], "minority_spin_over_majority_eV": 0.142}, "valence_edge": {"shift_eV": 0.02, "weight_kept_percent": 89, "on_the_dopant_percent": 0.0, "split_in_the_majority_spin_between": [{"shift_eV": -0.235, "weight_percent": 15}, {"shift_eV": 0.047, "weight_percent": 80}], "minority_spin_over_majority_eV": 0.0}, "gap_between_the_cell's_filled_and_empty_bands_at_the_k_points_run_eV": 2.326, "impurity_bands_in_the_gap": [{"spin": "majority", "mean_eV": 1.02, "range_eV": [1.01, 1.03], "filled_percent": 100, "on_the_dopant_percent": 1, "on_its_neighbours_percent": 69, "can_hold_electrons": 1}, {"spin": "minority", "mean_eV": 1.05, "range_eV": [1.04, 1.06], "filled_percent": 100, "on_the_dopant_percent": 0, "on_its_neighbours_percent": 69, "can_hold_electrons": 1}, {"spin": "majority", "mean_eV": 2.76, "range_eV": [2.74, 2.76], "filled_percent": 100, "on_the_dopant_percent": 51, "on_its_neighbours_percent": 24, "can_hold_electrons": 1}, {"spin": "minority", "mean_eV": 5.19, "range_eV": [5.09, 5.23], "filled_percent": 0, "on_the_dopant_percent": 48, "on_its_neighbours_percent": 10, "can_hold_electrons": 1}], "dopant's_own_levels": [{"shell": "p", "lies": "in the gap", "spin": "majority", "mean_eV": 2.76, "range_eV": [2.74, 2.76], "filled_percent": 100, "on_the_dopant_percent": 51}, {"shell": "p", "lies": "in the gap", "spin": "minority", "mean_eV": 5.2, "range_eV": [5.09, 5.23], "filled_percent": 0, "on_the_dopant_percent": 48}], "energies_looked_at_eV": [-1.2, 8.2], "notes": ["The cell's own gap is narrower than that between these edges, since other states lie between them."]}, "no_result": {"HSE06": "It wasn't run in this cell."}, "agreement": "The methods agree on the number of free carriers. At the undoped lattice the gap narrows in TASK and LAK."}, "run_times": ["PBEsol relaxation of a doped cell in VASP, 6 runs (72 atoms): 280 to 570 s each on 8 vCPUs (AMD EPYC).", "r²SCAN relaxation of a doped cell in VASP, 6 runs (72 to 144 atoms): 825 to 5,076 s each on 32 vCPUs (AMD EPYC, Intel Xeon).", "r²SCAN bands of the doped cell in VASP (144 atoms): 3,009 s on 32 vCPUs (AMD EPYC).", "r²SCAN bands of the undoped cell in VASP (144 atoms): 702 s on 32 vCPUs (AMD EPYC).", "TASK bands of the doped cell in VASP (144 atoms): 2,039 s on 32 vCPUs (Intel Xeon).", "TASK bands of the undoped cell in VASP (144 atoms): 846 s on 32 vCPUs (Intel Xeon).", "LAK bands of the doped cell in VASP (144 atoms): 2,318 s on 32 vCPUs (AMD EPYC).", "LAK bands of the undoped cell in VASP (144 atoms): 927 s on 32 vCPUs (AMD EPYC).", "r²SCAN stress of the doped cell in VASP (144 atoms): 3,268 s on 32 vCPUs (AMD EPYC).", "r²SCAN stress of the undoped cell in VASP (144 atoms): 2,342 s on 32 vCPUs (AMD EPYC)."]}